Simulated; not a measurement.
{"material": "amorphous B₆₁H₂₃N₁₆ at 2.078 g/cm³", "family": "covalent amorphous films", "design": {"base": "B", "second": "N", "second_percent": 16, "third": "H", "third_percent": 23, "fourth": null, "fourth_percent": 0, "packing": 83}, "nominal_atomic_percent": {"B": 61.0, "H": 23.0, "N": 16.0}, "method": "One cell of this glass, which learned potentials quenched from the melt and DFT then relaxed. One cell's values scatter about the glass's. Springs hindered gas molecules from forming while it was hot, and where there is Si they also hinder any O from bonding to C or H. The density is an input. So fast a quench leaves far more dangling bonds than a real film has, and the composition may really crystallise or unmix. VASP then calculated the cells in r²SCAN+rVV10 at one k-point, without spin. A learned potential proposes how the ions follow a strain or a field, and directions in which it slides are pinned. That can leave one cell's modulus a fifth too high. The moduli are Voigt's averages, an upper bound. Neighbours are counted within 0.4 Å of the sum of their covalent radii but not across four-membered rings, and their means are over the atoms other than hydrogen. The mean bond length averages each kind of bond's median, and leaves out bonds to hydrogen. The formation energy is from the elements' crystals and molecules, with no correction. The electrons' responses are plain r²SCAN's. The spectrum is of independent electrons on a finer mesh, with the empty bands raised by HSE06's shift. The index is at 633 nm, from ε∞ in a finite field, with that spectrum's dispersion.", "check_against_measurements": {"summary": "Against measurements on deposited films, at their measured densities, this method's mean error, and its root-mean-square error in a change, were: Young's modulus 15% high and 31% (9 cases, and 4 with no value); index 31% high and 76% (10 cases, and 7 with no value); dielectric constant κ 4% low and 23% (13 cases, and 1 with no value). Over amorphous materials of all sorts, they were 1% high and 2% for 50 bond lengths, and 1% high and 13% for 53 coordination numbers. The index did no better than predicting no change. No formation energy or thermal conductivity was compared.", "properties": {"Young's modulus": {"bar": "missed, with an error in a change of 31%, against a bar of 22% and 143% for predicting no change", "least_change_taken_as_resolved": "37%"}, "dielectric constant κ": {"bar": "missed, with an error in a change of 23%, against a bar of 15% and 40% for predicting no change", "least_change_taken_as_resolved": "27%"}, "mean bond length": {"bar": "missed, with an error in a change of 2.7% among films, against a bar of 2% and 22% for predicting no change", "least_change_taken_as_resolved": "4%"}, "mean coordination number": {"bar": "missed, with an error in a change of 13% (15% among films), against a bar of 10% and 69% for predicting no change", "least_change_taken_as_resolved": "17%"}}, "failed": {"refractive index": "an error in a change of 76%, against a bar of 3.5% and 18% for predicting no change"}}, "atoms_in_the_cell": {"B": 73, "H": 28, "N": 19}, "density_g_per_cm3": 2.078, "youngs_modulus_gpa": 229.206, "mean_coordination": 5.0, "mean_bond_length_angstrom": 1.715, "formation_energy_ev_per_atom": -0.202, "pressure_gpa": 1.856, "bulk_modulus_gpa": 139.169, "shear_modulus_gpa": 93.515, "failures": [], "structure_from_the_learned_potential": {"cubic_cell_side_angstrom": 9.531, "positions_angstrom": {"B": [[3.535, 5.399, 3.401], [0.268, 0.086, 9.482], [6.456, 4.499, 7.321], [7.975, 8.418, 5.013], [2.607, 0.957, 2.868], [4.61, 1.339, 5.195], [6.826, 5.793, 6.197], [1.207, 5.31, 7.737], [8.103, 4.442, 6.507], [9.203, 0.018, 6.594], [8.314, 2.335, 8.605], [4.784, 9.161, 3.355], [0.3, 8.838, 7.977], [0.087, 9.139, 5.024], [7.59, 1.677, 0.511], [6.919, 9.075, 8.129], [0.364, 1.077, 4.05], [5.174, 3.089, 0.329], [8.385, 0.146, 3.872], [9.036, 5.405, 7.683], [4.255, 3.003, 8.475], [5.32, 5.119, 1.656], [5.925, 5.784, 4.721], [0.479, 5.357, 6.192], [4.621, 6.636, 3.959], [7.476, 0.101, 6.554], [4.793, 3.133, 5.202], [1.579, 3.696, 8.387], [3.343, 3.926, 5.708], [8.366, 1.561, 7.06], [8.255, 1.908, 4.176], [2.874, 3.424, 9.314], [1.956, 3.87, 6.811], [7.193, 1.732, 5.747], [9.305, 1.658, 0.335], [3.709, 3.13, 2.254], [1.383, 4.107, 5.128], [0.057, 6.686, 1.062], [6.714, 4.85, 8.999], [6.841, 1.317, 8.478], [6.388, 6.142, 7.879], [6.313, 6.688, 3.358], [8.373, 8.492, 9.243], [1.915, 4.811, 1.517], [0.308, 4.591, 8.982], [0.508, 8.918, 2.356], [3.571, 1.443, 8.128], [0.34, 2.668, 4.792], [6.833, 0.205, 4.841], [6.844, 0.087, 0.233], [8.407, 0.266, 0.993], [5.357, 1.921, 7.907], [1.811, 2.458, 5.74], [9.161, 4.377, 5.039], [4.435, 0.592, 1.186], [3.528, 4.295, 7.578], [2.884, 1.105, 6.314], [1.925, 7.037, 2.715], [0.328, 1.237, 8.05], [4.862, 6.9, 5.656], [8.46, 2.828, 5.735], [5.297, 7.871, 1.55], [7.558, 6.668, 4.631], [8.286, 8.305, 7.391], [5.155, 3.525, 7.013], [7.837, 6.098, 8.888], [5.548, 4.123, 4.016], [5.657, 2.108, 6.235], [3.297, 2.324, 4.726], [4.547, 0.805, 6.839], [7.91, 6.706, 7.236], [1.705, 2.136, 7.494], [8.123, 4.035, 8.272]], "H": [[6.564, 3.708, 3.546], [5.401, 6.776, 8.053], [2.353, 0.063, 6.128], [1.254, 8.14, 7.888], [5.37, 7.907, 5.962], [7.795, 2.475, 3.253], [3.746, 5.413, 7.871], [9.383, 4.599, 1.462], [2.61, 5.81, 5.195], [0.658, 6.431, 5.707], [0.456, 2.317, 1.039], [2.404, 7.679, 3.585], [5.565, 2.121, 2.114], [4.961, 6.455, 9.49], [6.518, 5.901, 2.354], [5.942, 8.44, 8.093], [1.234, 9.208, 0.499], [3.789, 6.524, 1.143], [3.988, 6.528, 6.354], [2.481, 0.607, 0.2], [7.981, 4.976, 3.366], [9.347, 5.884, 3.555], [4.768, 9.191, 6.906], [1.882, 6.249, 7.992], [7.242, 2.418, 1.353], [8.041, 8.272, 2.351], [0.94, 8.336, 4.834], [3.485, 9.071, 9.066]], "N": [[2.71, 4.902, 4.738], [8.575, 5.444, 4.056], [5.621, 9.149, 0.959], [2.981, 2.319, 3.279], [3.703, 0.074, 2.419], [3.439, 0.511, 9.38], [2.412, 5.744, 2.445], [5.408, 0.379, 4.365], [5.886, 4.314, 0.591], [1.237, 0.51, 2.941], [4.528, 4.386, 2.765], [5.282, 7.777, 3.01], [0.822, 7.539, 1.966], [8.472, 7.076, 0.294], [4.808, 6.537, 0.971], [4.812, 2.151, 1.42], [2.717, 3.667, 1.178], [0.506, 5.166, 0.902], [8.544, 9.162, 2.41]]}}, "structure_relaxed_by_dft": {"cubic_cell_side_angstrom": 9.531, "positions_angstrom": {"B": [[3.54, 5.38, 3.379], [0.293, 0.1, 9.47], [6.366, 4.535, 7.331], [7.953, 8.39, 5.0], [2.596, 0.927, 2.882], [4.617, 1.343, 5.21], [6.771, 5.799, 6.184], [1.207, 5.377, 7.752], [8.053, 4.434, 6.515], [9.206, 9.524, 6.554], [8.323, 2.348, 8.6], [4.776, 9.186, 3.369], [0.329, 8.881, 7.959], [0.065, 9.054, 4.99], [7.593, 1.686, 0.54], [6.907, 9.106, 8.13], [0.34, 1.076, 4.027], [5.182, 3.044, 0.339], [8.385, 0.104, 3.842], [9.033, 5.401, 7.673], [4.248, 2.99, 8.5], [5.199, 5.036, 1.573], [5.948, 5.757, 4.66], [0.53, 5.292, 6.188], [4.68, 6.599, 3.89], [7.49, 0.071, 6.512], [4.802, 3.148, 5.196], [1.658, 3.793, 8.366], [3.318, 3.926, 5.706], [8.362, 1.557, 7.057], [8.142, 1.82, 4.194], [2.883, 3.388, 9.333], [1.903, 3.957, 6.793], [7.19, 1.726, 5.751], [9.299, 1.685, 0.354], [3.693, 3.08, 2.252], [1.377, 4.084, 5.057], [0.057, 6.673, 1.055], [6.705, 4.862, 8.986], [6.828, 1.346, 8.507], [6.366, 6.195, 7.875], [6.41, 6.801, 3.376], [8.384, 8.511, 9.247], [1.898, 4.76, 1.52], [0.327, 4.618, 8.987], [0.521, 8.876, 2.374], [3.576, 1.444, 8.139], [0.347, 2.638, 4.814], [6.844, 0.225, 4.808], [6.85, 0.08, 0.235], [8.433, 0.285, 1.0], [5.335, 1.915, 7.916], [1.863, 2.511, 5.772], [9.118, 4.349, 5.067], [4.437, 0.57, 1.204], [3.444, 4.311, 7.693], [2.882, 1.143, 6.3], [1.917, 7.001, 2.701], [0.339, 1.261, 8.07], [4.966, 6.802, 5.692], [8.468, 2.814, 5.735], [5.31, 7.87, 1.588], [7.57, 6.64, 4.724], [8.271, 8.321, 7.393], [5.07, 3.537, 7.02], [7.81, 6.129, 8.902], [5.556, 4.111, 3.982], [5.671, 2.135, 6.266], [3.306, 2.34, 4.733], [4.528, 0.791, 6.829], [7.899, 6.723, 7.239], [1.687, 2.187, 7.52], [8.12, 4.032, 8.254]], "H": [[6.582, 3.71, 3.493], [5.388, 6.826, 8.083], [2.321, 0.112, 6.106], [1.284, 8.176, 7.885], [5.368, 7.902, 5.854], [7.747, 2.421, 3.261], [3.723, 5.428, 7.949], [9.349, 4.572, 1.469], [2.571, 5.805, 5.142], [0.727, 6.356, 5.678], [0.463, 2.343, 1.056], [2.373, 7.626, 3.597], [5.547, 2.096, 2.148], [4.966, 6.472, 9.526], [6.879, 6.314, 2.365], [5.923, 8.485, 8.126], [1.244, 9.242, 0.523], [3.803, 6.551, 1.185], [4.036, 6.459, 6.347], [2.494, 0.537, 0.201], [7.97, 5.005, 3.375], [9.357, 5.885, 3.598], [4.724, 9.166, 6.895], [1.879, 6.333, 7.938], [7.214, 2.454, 1.344], [8.068, 8.245, 2.285], [0.957, 8.305, 4.763], [3.546, 9.055, 9.056]], "N": [[2.708, 4.899, 4.689], [8.568, 5.45, 4.081], [5.644, 9.136, 0.986], [2.961, 2.29, 3.297], [3.684, 0.04, 2.423], [3.458, 0.487, 9.389], [2.414, 5.718, 2.419], [5.412, 0.414, 4.353], [5.876, 4.303, 0.578], [1.23, 0.486, 2.949], [4.506, 4.352, 2.736], [5.283, 7.811, 3.053], [0.835, 7.521, 1.947], [8.485, 7.089, 0.287], [4.826, 6.517, 1.017], [4.802, 2.125, 1.443], [2.686, 3.603, 1.196], [0.48, 5.144, 0.921], [8.565, 9.135, 2.383]]}}, "run_times": ["melt and quenches on learned NEPs in LAMMPS, and an anneal on PET-MAD-S 1.6, 6 runs (118 to 120 atoms): 5,406 to 5,861 s each on 4 vCPUs (AMD EPYC).", "r²SCAN+rVV10 relaxation in VASP, 6 runs (118 to 120 atoms): 390 to 1,583 s each on 16 vCPUs (AMD EPYC).", "r²SCAN response to a field in VASP, 3 runs (118 atoms): 369 to 925 s each on 16 vCPUs (AMD EPYC, Intel Xeon).", "r²SCAN response to a field in VASP (again, by damped steps, as the Born charges had missed their sum rule) (118 atoms): 1,264 s on 16 vCPUs (AMD EPYC).", "r²SCAN+rVV10 force constants in VASP, 2 runs (118 atoms): 410 to 768 s each on 16 vCPUs (AMD EPYC).", "r²SCAN+rVV10 elastic constants in VASP, 4 runs (118 to 120 atoms): 626 to 789 s each on 16 vCPUs (AMD EPYC).", "HSE06 levels in VASP, 3 runs (118 atoms): 47 to 68 s each on 16 vCPUs (AMD EPYC).", "r²SCAN optical spectrum in VASP, 3 runs (118 atoms): 157 to 304 s each on 16 vCPUs (AMD EPYC, Intel Xeon).", "r²SCAN+rVV10 force constants in VASP, with no result: 465 s on 16 vCPUs (AMD EPYC).", "r²SCAN+rVV10 elastic constants in VASP, with no result: 516 s on 16 vCPUs (AMD EPYC)."]}